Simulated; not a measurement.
{"material": "amorphous Sc₀.₈Pr₀.₂O₁.₅ on GaN", "family": "amorphous insulators on GaN and silicon carbide", "design": {"channel": "GaN", "host": "Sc", "guest": "Pr", "share": 0.2, "nitrogen": 0}, "what": "one periodic stack of amorphous Sc₀.₈Pr₀.₂O₁.₅ and GaN(0001), with two interfaces", "formula": "Ga120Pr9Sc35H18N120O75", "method": "Quenched from the melt with the learned potential PET-MAD, and partly relaxed in r²SCAN (our DFT code) with the channel's inner planes held. The barriers use this stack's line-up, HSE06 edges for the channel, and dielectric-dependent PBE0 edges for the vibrating glass. The channel is two mirrored halves, whose backs are capped with hydrogen and face each other across a gap.", "check_against_measurements": {"summary": "Barriers for holes were compared with 18 photoemission values from three groups, mostly of simple oxides on GaN. A change of insulator within one group's values was 0.63 eV off, against 1.03 eV for predicting no change, but among the metal oxides alone it was hardly better than predicting no change. Barriers for electrons failed the same check (1.6 eV off, no better than no change), and oxynitrides, the interface's own dipole and the other properties are unchecked.", "properties": {"barrier for holes": {"bar": "missed, with an error in a change of 0.63 eV, where 0.5 was allowed and predicting no change gives 1.03", "least_change_taken_as_resolved": "0.65 eV"}}, "failed": {"barrier for electrons": "an error in a change of 1.63 eV, against a bar of 0.50 and 1.60 for predicting no change"}}, "known_limit": "Against 12 measured cases on GaN and SiC, ten of this method's conduction edges were within about 0.8 eV, as often high as low. MgO's was about 3 eV too low, and that of an oxide of Al and Ti 1.5 eV too high. So a change in the barrier for electrons between insulators was no better than predicting none. Where our DFT code holds a lanthanide's 4f shell in the core, it uses pslibrary's PAW files with an added f projector. That projector was set by agreement with VASP, so a repeat in VASP isn't wholly independent.", "caveats": ["The learned potential treated Pr as La. DFT has Pr with its 4f shell in the core, so the edges leave out any 4f levels.", "By our own rule, a cell is partly crystallised if its cations' strongest Bragg peak is over half a perfect crystal's. Glassy ones have 0.15 to 0.4 of it, and some lie between.", "The hybrid's gaps of these glasses can miss those of real films by about 2 eV either way. Silica's is 9.9 eV against a measured 8.9 (Afanas'ev and Stesmans, 2000), and MgO's barriers on GaN are 2.3 eV for holes and 0.1 for electrons, against a measured 1.2 and 2.8 (Supardan and colleagues, 2019)."], "quench_ps": 13.8, "partly_crystallised": false, "strongest_bragg_peak_of_the_cations": 0.378, "barriers_ev": {"electrons": 1.72, "holes": 0.835}, "r2scan_gap_at_one_k_point_ev": 2.366, "largest_force_left_ev_angstrom": 0.165, "structure_from_learned_potential": {"lattice_angstrom": [[9.567, 5.524, 0.0], [-9.567, 5.524, 0.0], [0.0, 0.0, 46.632]], "sites_fractional": [["Ga", 0.9983, 0.502, 0.6017], ["Ga", 0.1684, 0.8361, 0.6018], ["Ga", 0.0017, 0.0009, 0.6023], ["Ga", 0.1661, 0.3347, 0.6011], ["Ga", 0.3333, 0.6695, 0.6011], ["Ga", 0.3343, 0.17, 0.6028], ["Ga", 0.4976, 0.5015, 0.6016], ["Ga", 0.6691, 0.8378, 0.5935], ["Ga", 0.503, 0.0079, 0.604], ["Ga", 0.6666, 0.3373, 0.6036], ["Ga", 0.8371, 0.6692, 0.6017], ["Ga", 0.8315, 0.1695, 0.6017], ["N", 0.1674, 0.6694, 0.5879], ["N", 0.3348, 0.0035, 0.5887], ["N", 0.1675, 0.1682, 0.5881], ["N", 0.3338, 0.5037, 0.5876], ["N", 0.5015, 0.8395, 0.5883], ["N", 0.4996, 0.3363, 0.5885], ["N", 0.6675, 0.6683, 0.5881], ["N", 0.837, 0.0032, 0.5871], ["N", 0.6651, 0.1712, 0.5884], ["N", 0.8316, 0.5004, 0.5879], ["N", 0.0016, 0.8348, 0.5878], ["N", 0.9993, 0.3353, 0.588], ["Ga", 0.1661, 0.6669, 0.546], ["Ga", 0.3335, 0.0007, 0.5466], ["Ga", 0.1674, 0.1669, 0.5463], ["Ga", 0.3333, 0.5002, 0.5459], ["Ga", 0.4982, 0.8345, 0.5454], ["Ga", 0.5, 0.3329, 0.5465], ["Ga", 0.6669, 0.6648, 0.5452], ["Ga", 0.8363, 0.0027, 0.545], ["Ga", 0.6661, 0.1675, 0.5466], ["Ga", 0.8328, 0.4991, 0.5462], ["Ga", 0.0005, 0.8336, 0.5461], ["Ga", 0.0001, 0.3339, 0.5462], ["N", 0.0, 0.5, 0.5323], ["N", 0.1667, 0.8333, 0.5323], ["N", 0.0, 0.0, 0.5323], ["N", 0.1667, 0.3333, 0.5323], ["N", 0.3333, 0.6667, 0.5323], ["N", 0.3333, 0.1667, 0.5323], ["N", 0.5, 0.5, 0.5323], ["N", 0.6667, 0.8333, 0.5323], ["N", 0.5, 0.0, 0.5323], ["N", 0.6667, 0.3333, 0.5323], ["N", 0.8333, 0.6667, 0.5323], ["N", 0.8333, 0.1667, 0.5323], ["Ga", 0.0, 0.5, 0.4903], ["Ga", 0.1667, 0.8333, 0.4903], ["Ga", 0.0, 0.0, 0.4903], ["Ga", 0.1667, 0.3333, 0.4903], ["Ga", 0.3333, 0.6667, 0.4903], ["Ga", 0.3333, 0.1667, 0.4903], ["Ga", 0.5, 0.5, 0.4903], ["Ga", 0.6667, 0.8333, 0.4903], ["Ga", 0.5, 0.0, 0.4903], ["Ga", 0.6667, 0.3333, 0.4903], ["Ga", 0.8333, 0.6667, 0.4903], ["Ga", 0.8333, 0.1667, 0.4903], ["N", 0.1667, 0.6667, 0.4766], ["N", 0.3333, 1.0, 0.4766], ["N", 0.1667, 0.1667, 0.4766], ["N", 0.3333, 0.5, 0.4766], ["N", 0.5, 0.8333, 0.4766], ["N", 0.5, 0.3333, 0.4766], ["N", 0.6667, 0.6667, 0.4766], ["N", 0.8333, 1.0, 0.4766], ["N", 0.6667, 0.1667, 0.4766], ["N", 0.8333, 0.5, 0.4766], ["N", 0.0, 0.8333, 0.4766], ["N", 1.0, 0.3333, 0.4766], ["Ga", 0.1667, 0.6667, 0.4346], ["Ga", 0.3333, 1.0, 0.4346], ["Ga", 0.1667, 0.1667, 0.4346], ["Ga", 0.3333, 0.5, 0.4346], ["Ga", 0.5, 0.8333, 0.4346], ["Ga", 0.5, 0.3333, 0.4346], ["Ga", 0.6667, 0.6667, 0.4346], ["Ga", 0.8333, 1.0, 0.4346], ["Ga", 0.6667, 0.1667, 0.4346], ["Ga", 0.8333, 0.5, 0.4346], ["Ga", 0.0, 0.8333, 0.4346], ["Ga", 1.0, 0.3333, 0.4346], ["N", 0.0, 0.5, 0.4209], ["N", 0.1667, 0.8333, 0.4209], ["N", 0.0, 0.0, 0.4209], ["N", 0.1667, 0.3333, 0.4209], ["N", 0.3333, 0.6667, 0.4209], ["N", 0.3333, 0.1667, 0.4209], ["N", 0.5, 0.5, 0.4209], ["N", 0.6667, 0.8333, 0.4209], ["N", 0.5, 0.0, 0.4209], ["N", 0.6667, 0.3333, 0.4209], ["N", 0.8333, 0.6667, 0.4209], ["N", 0.8333, 0.1667, 0.4209], ["Ga", 0.0, 0.5, 0.3789], ["Ga", 0.1667, 0.8333, 0.3789], ["Ga", 0.0, 0.0, 0.3789], ["Ga", 0.1667, 0.3333, 0.3789], ["Ga", 0.3333, 0.6667, 0.3789], ["Ga", 0.3333, 0.1667, 0.3789], ["Ga", 0.5, 0.5, 0.3789], ["Ga", 0.6667, 0.8333, 0.3789], ["Ga", 0.5, 0.0, 0.3789], ["Ga", 0.6667, 0.3333, 0.3789], ["Ga", 0.8333, 0.6667, 0.3789], ["Ga", 0.8333, 0.1667, 0.3789], ["N", 0.1667, 0.6667, 0.3652], ["N", 0.3333, 1.0, 0.3652], ["N", 0.1667, 0.1667, 0.3652], ["N", 0.3333, 0.5, 0.3652], ["N", 0.5, 0.8333, 0.3652], ["N", 0.5, 0.3333, 0.3652], ["N", 0.6667, 0.6667, 0.3652], ["N", 0.8333, 1.0, 0.3652], ["N", 0.6667, 0.1667, 0.3652], ["N", 0.8333, 0.5, 0.3652], ["N", 0.0, 0.8333, 0.3652], ["N", 1.0, 0.3333, 0.3652], ["H", 0.3333, 1.0, 0.3433], ["H", 0.1667, 0.1667, 0.3433], ["H", 0.3333, 0.5, 0.3433], ["H", 0.5, 0.8333, 0.3433], ["H", 0.6667, 0.6667, 0.3433], ["H", 0.6667, 0.1667, 0.3433], ["H", 0.8333, 0.5, 0.3433], ["H", 0.0, 0.8333, 0.3433], ["H", 1.0, 0.3333, 0.3433], ["Ga", 0.9985, 0.4966, 0.9997], ["Ga", 0.1665, 0.8321, 0.0007], ["Ga", 0.9971, 0.9959, 0.998], ["Ga", 0.1668, 0.3302, 0.0079], ["Ga", 0.3328, 0.6624, 0.001], ["Ga", 0.3348, 0.1629, 0.9985], ["Ga", 0.4974, 0.4918, 0.9994], ["Ga", 0.6627, 0.824, 0.9973], ["Ga", 0.5009, 0.9974, 0.0009], ["Ga", 0.6677, 0.3312, 0.9985], ["Ga", 0.8341, 0.6631, 0.9982], ["Ga", 0.8315, 0.1607, 0.9992], ["N", 0.1655, 0.6634, 0.0137], ["N", 0.3336, 0.998, 0.0139], ["N", 0.1661, 0.1619, 0.0133], ["N", 0.3335, 0.497, 0.0147], ["N", 0.5008, 0.8289, 0.0139], ["N", 0.4996, 0.3279, 0.0132], ["N", 0.665, 0.6603, 0.0124], ["N", 0.8298, 0.9931, 0.0123], ["N", 0.6683, 0.1651, 0.0134], ["N", 0.8324, 0.4971, 0.0136], ["N", 0.9995, 0.8327, 0.0132], ["N", 0.9979, 0.3284, 0.0137], ["Ga", 0.1664, 0.6665, 0.0556], ["Ga", 0.3336, 0.9998, 0.0557], ["Ga", 0.1667, 0.1635, 0.0561], ["Ga", 0.3355, 0.5016, 0.0569], ["Ga", 0.5012, 0.8333, 0.0556], ["Ga", 0.5004, 0.3325, 0.0551], ["Ga", 0.6671, 0.6665, 0.0547], ["Ga", 0.8325, 0.9984, 0.0548], ["Ga", 0.6669, 0.167, 0.0554], ["Ga", 0.8326, 0.4999, 0.0552], ["Ga", 0.9995, 0.8329, 0.0552], ["Ga", 0.9977, 0.3329, 0.0565], ["N", 0.0, 0.5, 0.0694], ["N", 0.1667, 0.8333, 0.0694], ["N", 0.0, 0.0, 0.0694], ["N", 0.1667, 0.3333, 0.0694], ["N", 0.3333, 0.6667, 0.0694], ["N", 0.3333, 0.1667, 0.0694], ["N", 0.5, 0.5, 0.0694], ["N", 0.6667, 0.8333, 0.0694], ["N", 0.5, 0.0, 0.0694], ["N", 0.6667, 0.3333, 0.0694], ["N", 0.8333, 0.6667, 0.0694], ["N", 0.8333, 0.1667, 0.0694], ["Ga", 0.0, 0.5, 0.1114], ["Ga", 0.1667, 0.8333, 0.1114], ["Ga", 0.0, 0.0, 0.1114], ["Ga", 0.1667, 0.3333, 0.1114], ["Ga", 0.3333, 0.6667, 0.1114], ["Ga", 0.3333, 0.1667, 0.1114], ["Ga", 0.5, 0.5, 0.1114], ["Ga", 0.6667, 0.8333, 0.1114], ["Ga", 0.5, 0.0, 0.1114], ["Ga", 0.6667, 0.3333, 0.1114], ["Ga", 0.8333, 0.6667, 0.1114], ["Ga", 0.8333, 0.1667, 0.1114], ["N", 0.1667, 0.6667, 0.1251], ["N", 0.3333, 1.0, 0.1251], ["N", 0.1667, 0.1667, 0.1251], ["N", 0.3333, 0.5, 0.1251], ["N", 0.5, 0.8333, 0.1251], ["N", 0.5, 0.3333, 0.1251], ["N", 0.6667, 0.6667, 0.1251], ["N", 0.8333, 1.0, 0.1251], ["N", 0.6667, 0.1667, 0.1251], ["N", 0.8333, 0.5, 0.1251], ["N", 0.0, 0.8333, 0.1251], ["N", 1.0, 0.3333, 0.1251], ["Ga", 0.1667, 0.6667, 0.1671], ["Ga", 0.3333, 1.0, 0.1671], ["Ga", 0.1667, 0.1667, 0.1671], ["Ga", 0.3333, 0.5, 0.1671], ["Ga", 0.5, 0.8333, 0.1671], ["Ga", 0.5, 0.3333, 0.1671], ["Ga", 0.6667, 0.6667, 0.1671], ["Ga", 0.8333, 1.0, 0.1671], ["Ga", 0.6667, 0.1667, 0.1671], ["Ga", 0.8333, 0.5, 0.1671], ["Ga", 0.0, 0.8333, 0.1671], ["Ga", 1.0, 0.3333, 0.1671], ["N", 0.0, 0.5, 0.1808], ["N", 0.1667, 0.8333, 0.1808], ["N", 0.0, 0.0, 0.1808], ["N", 0.1667, 0.3333, 0.1808], ["N", 0.3333, 0.6667, 0.1808], ["N", 0.3333, 0.1667, 0.1808], ["N", 0.5, 0.5, 0.1808], ["N", 0.6667, 0.8333, 0.1808], ["N", 0.5, 0.0, 0.1808], ["N", 0.6667, 0.3333, 0.1808], ["N", 0.8333, 0.6667, 0.1808], ["N", 0.8333, 0.1667, 0.1808], ["Ga", 0.0, 0.5, 0.2228], ["Ga", 0.1667, 0.8333, 0.2228], ["Ga", 0.0, 0.0, 0.2228], ["Ga", 0.1667, 0.3333, 0.2228], ["Ga", 0.3333, 0.6667, 0.2228], ["Ga", 0.3333, 0.1667, 0.2228], ["Ga", 0.5, 0.5, 0.2228], ["Ga", 0.6667, 0.8333, 0.2228], ["Ga", 0.5, 0.0, 0.2228], ["Ga", 0.6667, 0.3333, 0.2228], ["Ga", 0.8333, 0.6667, 0.2228], ["Ga", 0.8333, 0.1667, 0.2228], ["N", 0.1667, 0.6667, 0.2365], ["N", 0.3333, 1.0, 0.2365], ["N", 0.1667, 0.1667, 0.2365], ["N", 0.3333, 0.5, 0.2365], ["N", 0.5, 0.8333, 0.2365], ["N", 0.5, 0.3333, 0.2365], ["N", 0.6667, 0.6667, 0.2365], ["N", 0.8333, 1.0, 0.2365], ["N", 0.6667, 0.1667, 0.2365], ["N", 0.8333, 0.5, 0.2365], ["N", 0.0, 0.8333, 0.2365], ["N", 1.0, 0.3333, 0.2365], ["H", 0.3333, 1.0, 0.2584], ["H", 0.1667, 0.1667, 0.2584], ["H", 0.3333, 0.5, 0.2584], ["H", 0.5, 0.8333, 0.2584], ["H", 0.6667, 0.6667, 0.2584], ["H", 0.6667, 0.1667, 0.2584], ["H", 0.8333, 0.5, 0.2584], ["H", 0.0, 0.8333, 0.2584], ["H", 1.0, 0.3333, 0.2584], ["Pr", 0.8103, 0.3388, 0.807], ["O", 0.4477, 0.6058, 0.741], ["Sc", 0.0991, 0.6279, 0.7692], ["Sc", 0.2863, 0.6313, 0.7205], ["O", 0.1074, 0.2036, 0.8501], ["O", 0.6542, 0.1993, 0.7019], ["Sc", 0.5237, 0.1802, 0.6701], ["Sc", 0.1712, 0.835, 0.8794], ["Sc", 0.4094, 0.2361, 0.7695], ["O", 0.4633, 0.7925, 0.6955], ["O", 0.1411, 0.1475, 0.9092], ["O", 0.29, 0.0208, 0.8996], ["O", 0.3483, 0.6876, 0.6407], ["O", 0.2698, 0.786, 0.7428], ["Sc", 0.1605, 0.006, 0.6658], ["O", 0.3666, 0.5373, 0.8982], ["Sc", 0.1861, 0.6597, 0.8289], ["O", 0.5758, 0.8986, 0.7612], ["O", 0.3404, 0.0074, 0.6892], ["O", 0.6684, 0.3266, 0.959], ["O", 0.1709, 0.839, 0.6423], ["O", 0.0059, 0.5181, 0.6411], ["O", 0.1773, 0.3463, 0.6404], ["O", 0.4884, 0.8196, 0.9143], ["O", 0.2974, 0.3596, 0.7735], ["O", 0.504, 0.3718, 0.6914], ["Sc", 0.4102, 0.5611, 0.7893], ["O", 0.0778, 0.895, 0.7524], ["Sc", 0.9848, 0.1501, 0.93], ["O", 0.8747, 0.4969, 0.9108], ["O", 0.0048, 0.9946, 0.6413], ["Sc", 0.2147, 0.1154, 0.8722], ["O", 0.6819, 0.1534, 0.9106], ["Sc", 0.8248, 0.325, 0.9356], ["O", 0.3461, 0.4506, 0.8294], ["Sc", 0.0054, 0.6513, 0.9383], ["Sc", 0.6548, 0.9912, 0.9358], ["O", 0.5006, 0.5137, 0.6416], ["Sc", 0.1909, 0.2522, 0.8103], ["O", 0.193, 0.7, 0.9098], ["Sc", 0.6223, 0.8036, 0.7252], ["O", 0.2856, 0.167, 0.7373], ["O", 0.1867, 0.8086, 0.7975], ["Pr", 0.9018, 0.0917, 0.6744], ["O", 0.3265, 0.1525, 0.9592], ["Pr", 0.7863, 0.9529, 0.7912], ["O", 0.5004, 0.9802, 0.9615], ["O", 0.7538, 0.0906, 0.82], ["O", 0.308, 0.4927, 0.6888], ["Pr", 0.1272, 0.2493, 0.7383], ["O", 0.3381, 0.656, 0.9614], ["O", 0.74, 0.7192, 0.7441], ["Pr", 0.8712, 0.3976, 0.7196], ["Pr", 0.4973, 0.3194, 0.9279], ["Pr", 0.8032, 0.7736, 0.9182], ["O", 0.1545, 0.1663, 0.6884], ["Sc", 0.1106, 0.9407, 0.7957], ["O", 0.7506, 0.5285, 0.8219], ["Sc", 0.3383, 0.8159, 0.9427], ["O", 0.9878, 0.4835, 0.9608], ["O", 0.1777, 0.5258, 0.8609], ["O", 0.0096, 0.014, 0.9583], ["O", 0.9991, 0.3216, 0.6929], ["O", 0.8373, 0.5701, 0.6956], ["Pr", 0.7947, 0.1229, 0.8706], ["Sc", 0.2572, 0.9737, 0.7294], ["Sc", 0.6735, 0.52, 0.6652], ["O", 0.9008, 0.8113, 0.802], ["O", 0.1645, 0.6506, 0.6871], ["Sc", 0.9857, 0.4752, 0.8798], ["O", 0.0273, 0.6532, 0.8558], ["Sc", 0.0024, 0.6761, 0.6659], ["O", 0.6304, 0.6653, 0.6919], ["O", 0.4429, 0.0632, 0.7581], ["O", 0.9813, 0.3045, 0.904], ["Sc", 0.3393, 0.6947, 0.8855], ["O", 0.2828, 0.1376, 0.8038], ["O", 0.1172, 0.489, 0.7424], ["O", 0.6069, 0.669, 0.8016], ["O", 0.4622, 0.4674, 0.9607], ["O", 0.0273, 0.8183, 0.9111], ["O", 0.7618, 0.0025, 0.7183], ["Sc", 0.2347, 0.3847, 0.8711], ["O", 0.9095, 0.5898, 0.7555], ["Sc", 0.1677, 0.0037, 0.9353], ["O", 0.6508, 0.8058, 0.9571], ["Sc", 0.4692, 0.6475, 0.668], ["O", 0.8365, 0.1604, 0.9591], ["Sc", 0.7379, 0.6134, 0.7844], ["O", 0.7822, 0.2359, 0.7583], ["O", 0.0328, 0.5023, 0.8029], ["Sc", 0.5544, 0.5125, 0.7257], ["Sc", 0.3894, 0.8699, 0.7776], ["O", 0.8374, 0.6587, 0.6409], ["O", 0.029, 0.1203, 0.7828], ["O", 0.386, 0.3079, 0.8748], ["O", 0.7691, 0.7384, 0.8654], ["Pr", 0.5711, 0.5254, 0.8561], ["Sc", 0.9108, 0.7364, 0.8416], ["O", 0.6037, 0.5578, 0.9105], ["Sc", 0.3174, 0.3245, 0.6676], ["O", 0.8109, 0.1396, 0.6393], ["Sc", 0.4775, 0.6212, 0.9359], ["O", 0.3216, 0.6764, 0.7944], ["O", 0.1757, 0.8335, 0.9604], ["O", 0.8595, 0.6745, 0.9593], ["O", 0.4891, 0.0095, 0.6435], ["O", 0.3338, 0.1748, 0.6434], ["O", 0.8197, 0.9984, 0.9104], ["O", 0.1027, 0.9264, 0.8482], ["O", 0.6486, 0.3447, 0.6432], ["O", 0.3229, 0.8128, 0.8555], ["Sc", 0.9221, 0.7433, 0.7283], ["O", 0.5862, 0.428, 0.7618], ["Sc", 0.3411, 0.8437, 0.6668], ["Sc", 0.1261, 0.4674, 0.6649], ["Sc", 0.6352, 0.0834, 0.7368], ["O", 0.8429, 0.3347, 0.8546], ["O", 0.0507, 0.8474, 0.6945]]}, "structure_after_r2scan": {"lattice_angstrom": [[9.567, 5.524, 0.0], [-9.567, 5.524, 0.0], [0.0, 0.0, 46.632]], "sites_fractional": [["Ga", 0.9982, 0.5027, 0.6022], ["Ga", 0.1683, 0.8371, 0.6023], ["Ga", 0.0013, 0.0016, 0.6031], ["Ga", 0.1655, 0.3351, 0.6017], ["Ga", 0.3325, 0.6696, 0.6015], ["Ga", 0.3341, 0.1707, 0.6034], ["Ga", 0.4973, 0.5019, 0.602], ["Ga", 0.6694, 0.8388, 0.594], ["Ga", 0.503, 0.0088, 0.6041], ["Ga", 0.6661, 0.3378, 0.604], ["Ga", 0.8368, 0.6697, 0.6021], ["Ga", 0.8308, 0.1696, 0.6022], ["N", 0.1671, 0.6703, 0.588], ["N", 0.3346, 0.0043, 0.5888], ["N", 0.1673, 0.1688, 0.5885], ["N", 0.3334, 0.504, 0.5878], ["N", 0.5012, 0.8397, 0.5885], ["N", 0.4993, 0.3369, 0.5887], ["N", 0.6673, 0.6687, 0.5883], ["N", 0.8374, 0.0041, 0.5873], ["N", 0.6649, 0.1721, 0.5884], ["N", 0.8316, 0.501, 0.5882], ["N", 0.0015, 0.8358, 0.5881], ["N", 0.9992, 0.3361, 0.5883], ["Ga", 0.166, 0.6671, 0.5463], ["Ga", 0.3334, 0.001, 0.5469], ["Ga", 0.1674, 0.167, 0.5467], ["Ga", 0.3331, 0.5001, 0.5462], ["Ga", 0.498, 0.8347, 0.5457], ["Ga", 0.4999, 0.3329, 0.5468], ["Ga", 0.6669, 0.6648, 0.5455], ["Ga", 0.8366, 0.0029, 0.5453], ["Ga", 0.666, 0.1678, 0.5468], ["Ga", 0.8327, 0.4991, 0.5465], ["Ga", 0.0006, 0.8339, 0.5465], ["Ga", 0.0001, 0.3341, 0.5465], ["N", 0.0, 0.5, 0.5323], ["N", 0.1667, 0.8333, 0.5323], ["N", 0.0, 0.0, 0.5323], ["N", 0.1667, 0.3333, 0.5323], ["N", 0.3333, 0.6667, 0.5323], ["N", 0.3333, 0.1667, 0.5323], ["N", 0.5, 0.5, 0.5323], ["N", 0.6667, 0.8333, 0.5323], ["N", 0.5, 0.0, 0.5323], ["N", 0.6667, 0.3333, 0.5323], ["N", 0.8333, 0.6667, 0.5323], ["N", 0.8333, 0.1667, 0.5323], ["Ga", 0.0, 0.5, 0.4903], ["Ga", 0.1667, 0.8333, 0.4903], ["Ga", 0.0, 0.0, 0.4903], ["Ga", 0.1667, 0.3333, 0.4903], ["Ga", 0.3333, 0.6667, 0.4903], ["Ga", 0.3333, 0.1667, 0.4903], ["Ga", 0.5, 0.5, 0.4903], ["Ga", 0.6667, 0.8333, 0.4903], ["Ga", 0.5, 0.0, 0.4903], ["Ga", 0.6667, 0.3333, 0.4903], ["Ga", 0.8333, 0.6667, 0.4903], ["Ga", 0.8333, 0.1667, 0.4903], ["N", 0.1667, 0.6667, 0.4766], ["N", 0.3333, 1.0, 0.4766], ["N", 0.1667, 0.1667, 0.4766], ["N", 0.3333, 0.5, 0.4766], ["N", 0.5, 0.8333, 0.4766], ["N", 0.5, 0.3333, 0.4766], ["N", 0.6667, 0.6667, 0.4766], ["N", 0.8333, 1.0, 0.4766], ["N", 0.6667, 0.1667, 0.4766], ["N", 0.8333, 0.5, 0.4766], ["N", 0.0, 0.8333, 0.4766], ["N", 1.0, 0.3333, 0.4766], ["Ga", 0.1667, 0.6667, 0.4346], ["Ga", 0.3333, 1.0, 0.4346], ["Ga", 0.1667, 0.1667, 0.4346], ["Ga", 0.3333, 0.5, 0.4346], ["Ga", 0.5, 0.8333, 0.4346], ["Ga", 0.5, 0.3333, 0.4346], ["Ga", 0.6667, 0.6667, 0.4346], ["Ga", 0.8333, 1.0, 0.4346], ["Ga", 0.6667, 0.1667, 0.4346], ["Ga", 0.8333, 0.5, 0.4346], ["Ga", 0.0, 0.8333, 0.4346], ["Ga", 1.0, 0.3333, 0.4346], ["N", 0.0, 0.5, 0.4209], ["N", 0.1667, 0.8333, 0.4209], ["N", 0.0, 0.0, 0.4209], ["N", 0.1667, 0.3333, 0.4209], ["N", 0.3333, 0.6667, 0.4209], ["N", 0.3333, 0.1667, 0.4209], ["N", 0.5, 0.5, 0.4209], ["N", 0.6667, 0.8333, 0.4209], ["N", 0.5, 0.0, 0.4209], ["N", 0.6667, 0.3333, 0.4209], ["N", 0.8333, 0.6667, 0.4209], ["N", 0.8333, 0.1667, 0.4209], ["Ga", 0.0, 0.5, 0.3789], ["Ga", 0.1667, 0.8333, 0.3789], ["Ga", 0.0, 0.0, 0.3789], ["Ga", 0.1667, 0.3333, 0.3789], ["Ga", 0.3333, 0.6667, 0.3789], ["Ga", 0.3333, 0.1667, 0.3789], ["Ga", 0.5, 0.5, 0.3789], ["Ga", 0.6667, 0.8333, 0.3789], ["Ga", 0.5, 0.0, 0.3789], ["Ga", 0.6667, 0.3333, 0.3789], ["Ga", 0.8333, 0.6667, 0.3789], ["Ga", 0.8333, 0.1667, 0.3789], ["N", 0.1667, 0.6667, 0.3652], ["N", 0.3333, 1.0, 0.3652], ["N", 0.1667, 0.1667, 0.3652], ["N", 0.3333, 0.5, 0.3652], ["N", 0.5, 0.8333, 0.3652], ["N", 0.5, 0.3333, 0.3652], ["N", 0.6667, 0.6667, 0.3652], ["N", 0.8333, 1.0, 0.3652], ["N", 0.6667, 0.1667, 0.3652], ["N", 0.8333, 0.5, 0.3652], ["N", 0.0, 0.8333, 0.3652], ["N", 1.0, 0.3333, 0.3652], ["H", 0.3333, 1.0, 0.3433], ["H", 0.1667, 0.1667, 0.3433], ["H", 0.3333, 0.5, 0.3433], ["H", 0.5, 0.8333, 0.3433], ["H", 0.6667, 0.6667, 0.3433], ["H", 0.6667, 0.1667, 0.3433], ["H", 0.8333, 0.5, 0.3433], ["H", 0.0, 0.8333, 0.3433], ["H", 1.0, 0.3333, 0.3433], ["Ga", 0.9982, 0.4969, 0.9996], ["Ga", 0.1667, 0.8328, 0.0005], ["Ga", 0.9978, 0.9963, 0.9979], ["Ga", 0.1682, 0.3317, 0.0075], ["Ga", 0.3326, 0.664, 0.0014], ["Ga", 0.3353, 0.1635, 0.9981], ["Ga", 0.4967, 0.4919, 0.9998], ["Ga", 0.663, 0.8246, 0.997], ["Ga", 0.5012, 0.9974, 0.0003], ["Ga", 0.667, 0.3315, 0.9982], ["Ga", 0.8338, 0.6634, 0.998], ["Ga", 0.8319, 0.1609, 0.9989], ["N", 0.1647, 0.664, 0.0139], ["N", 0.3345, 0.9984, 0.0137], ["N", 0.1665, 0.1627, 0.0131], ["N", 0.3339, 0.4985, 0.0151], ["N", 0.5019, 0.8301, 0.014], ["N", 0.4997, 0.3279, 0.0134], ["N", 0.6652, 0.6609, 0.0124], ["N", 0.8306, 0.9937, 0.0122], ["N", 0.6687, 0.1654, 0.0131], ["N", 0.832, 0.4973, 0.0135], ["N", 0.9997, 0.8331, 0.0131], ["N", 0.9984, 0.3287, 0.0136], ["Ga", 0.1661, 0.6666, 0.0556], ["Ga", 0.3338, 0.9999, 0.0554], ["Ga", 0.1667, 0.1637, 0.0559], ["Ga", 0.3354, 0.5017, 0.0568], ["Ga", 0.5015, 0.8336, 0.0554], ["Ga", 0.5004, 0.3324, 0.0551], ["Ga", 0.6672, 0.6666, 0.0546], ["Ga", 0.8324, 0.9984, 0.0546], ["Ga", 0.6667, 0.167, 0.0551], ["Ga", 0.8324, 0.4999, 0.055], ["Ga", 0.9995, 0.8329, 0.055], ["Ga", 0.9978, 0.3329, 0.0562], ["N", 0.0, 0.5, 0.0694], ["N", 0.1667, 0.8333, 0.0694], ["N", 0.0, 0.0, 0.0694], ["N", 0.1667, 0.3333, 0.0694], ["N", 0.3333, 0.6667, 0.0694], ["N", 0.3333, 0.1667, 0.0694], ["N", 0.5, 0.5, 0.0694], ["N", 0.6667, 0.8333, 0.0694], ["N", 0.5, 0.0, 0.0694], ["N", 0.6667, 0.3333, 0.0694], ["N", 0.8333, 0.6667, 0.0694], ["N", 0.8333, 0.1667, 0.0694], ["Ga", 0.0, 0.5, 0.1114], ["Ga", 0.1667, 0.8333, 0.1114], ["Ga", 0.0, 0.0, 0.1114], ["Ga", 0.1667, 0.3333, 0.1114], ["Ga", 0.3333, 0.6667, 0.1114], ["Ga", 0.3333, 0.1667, 0.1114], ["Ga", 0.5, 0.5, 0.1114], ["Ga", 0.6667, 0.8333, 0.1114], ["Ga", 0.5, 0.0, 0.1114], ["Ga", 0.6667, 0.3333, 0.1114], ["Ga", 0.8333, 0.6667, 0.1114], ["Ga", 0.8333, 0.1667, 0.1114], ["N", 0.1667, 0.6667, 0.1251], ["N", 0.3333, 1.0, 0.1251], ["N", 0.1667, 0.1667, 0.1251], ["N", 0.3333, 0.5, 0.1251], ["N", 0.5, 0.8333, 0.1251], ["N", 0.5, 0.3333, 0.1251], ["N", 0.6667, 0.6667, 0.1251], ["N", 0.8333, 1.0, 0.1251], ["N", 0.6667, 0.1667, 0.1251], ["N", 0.8333, 0.5, 0.1251], ["N", 0.0, 0.8333, 0.1251], ["N", 1.0, 0.3333, 0.1251], ["Ga", 0.1667, 0.6667, 0.1671], ["Ga", 0.3333, 1.0, 0.1671], ["Ga", 0.1667, 0.1667, 0.1671], ["Ga", 0.3333, 0.5, 0.1671], ["Ga", 0.5, 0.8333, 0.1671], ["Ga", 0.5, 0.3333, 0.1671], ["Ga", 0.6667, 0.6667, 0.1671], ["Ga", 0.8333, 1.0, 0.1671], ["Ga", 0.6667, 0.1667, 0.1671], ["Ga", 0.8333, 0.5, 0.1671], ["Ga", 0.0, 0.8333, 0.1671], ["Ga", 1.0, 0.3333, 0.1671], ["N", 0.0, 0.5, 0.1808], ["N", 0.1667, 0.8333, 0.1808], ["N", 0.0, 0.0, 0.1808], ["N", 0.1667, 0.3333, 0.1808], ["N", 0.3333, 0.6667, 0.1808], ["N", 0.3333, 0.1667, 0.1808], ["N", 0.5, 0.5, 0.1808], ["N", 0.6667, 0.8333, 0.1808], ["N", 0.5, 0.0, 0.1808], ["N", 0.6667, 0.3333, 0.1808], ["N", 0.8333, 0.6667, 0.1808], ["N", 0.8333, 0.1667, 0.1808], ["Ga", 0.0, 0.5, 0.2228], ["Ga", 0.1667, 0.8333, 0.2228], ["Ga", 0.0, 0.0, 0.2228], ["Ga", 0.1667, 0.3333, 0.2228], ["Ga", 0.3333, 0.6667, 0.2228], ["Ga", 0.3333, 0.1667, 0.2228], ["Ga", 0.5, 0.5, 0.2228], ["Ga", 0.6667, 0.8333, 0.2228], ["Ga", 0.5, 0.0, 0.2228], ["Ga", 0.6667, 0.3333, 0.2228], ["Ga", 0.8333, 0.6667, 0.2228], ["Ga", 0.8333, 0.1667, 0.2228], ["N", 0.1667, 0.6667, 0.2365], ["N", 0.3333, 1.0, 0.2365], ["N", 0.1667, 0.1667, 0.2365], ["N", 0.3333, 0.5, 0.2365], ["N", 0.5, 0.8333, 0.2365], ["N", 0.5, 0.3333, 0.2365], ["N", 0.6667, 0.6667, 0.2365], ["N", 0.8333, 1.0, 0.2365], ["N", 0.6667, 0.1667, 0.2365], ["N", 0.8333, 0.5, 0.2365], ["N", 0.0, 0.8333, 0.2365], ["N", 1.0, 0.3333, 0.2365], ["H", 0.3333, 1.0, 0.2584], ["H", 0.1667, 0.1667, 0.2584], ["H", 0.3333, 0.5, 0.2584], ["H", 0.5, 0.8333, 0.2584], ["H", 0.6667, 0.6667, 0.2584], ["H", 0.6667, 0.1667, 0.2584], ["H", 0.8333, 0.5, 0.2584], ["H", 0.0, 0.8333, 0.2584], ["H", 1.0, 0.3333, 0.2584], ["Pr", 0.8131, 0.3478, 0.8061], ["O", 0.4502, 0.6165, 0.7409], ["Sc", 0.0922, 0.6532, 0.7681], ["Sc", 0.2847, 0.6338, 0.7214], ["O", 0.1266, 0.2166, 0.8516], ["O", 0.6555, 0.2067, 0.7026], ["Sc", 0.5244, 0.1816, 0.6707], ["Sc", 0.171, 0.8363, 0.8787], ["Sc", 0.4042, 0.2362, 0.7694], ["O", 0.465, 0.7974, 0.6951], ["O", 0.1534, 0.169, 0.9088], ["O", 0.2882, 0.0207, 0.9], ["O", 0.3439, 0.6858, 0.641], ["O", 0.2817, 0.7921, 0.7439], ["Sc", 0.1613, 0.0093, 0.6667], ["O", 0.336, 0.5148, 0.9038], ["Sc", 0.1927, 0.6591, 0.8278], ["O", 0.5857, 0.908, 0.7606], ["O", 0.3411, 0.0095, 0.6896], ["O", 0.6647, 0.3252, 0.9588], ["O", 0.1699, 0.8424, 0.6425], ["O", 0.0075, 0.5208, 0.6414], ["O", 0.1752, 0.3477, 0.641], ["O", 0.4827, 0.8102, 0.9142], ["O", 0.2921, 0.3631, 0.7715], ["O", 0.5018, 0.3738, 0.692], ["Sc", 0.4234, 0.5691, 0.7877], ["O", 0.0795, 0.8595, 0.7546], ["Sc", 0.9793, 0.1416, 0.9305], ["O", 0.8699, 0.4938, 0.9111], ["O", 0.0041, 0.998, 0.6422], ["Sc", 0.2365, 0.129, 0.8705], ["O", 0.6845, 0.1523, 0.9103], ["Sc", 0.8186, 0.3233, 0.9359], ["O", 0.3707, 0.4555, 0.8248], ["Sc", 0.0033, 0.6511, 0.9378], ["Sc", 0.6508, 0.9858, 0.9344], ["O", 0.5005, 0.516, 0.6419], ["Sc", 0.2011, 0.2678, 0.8107], ["O", 0.1864, 0.6958, 0.9101], ["Sc", 0.6264, 0.8135, 0.7244], ["O", 0.2633, 0.1455, 0.7403], ["O", 0.2035, 0.8199, 0.7995], ["Pr", 0.9109, 0.1046, 0.6747], ["O", 0.3257, 0.1516, 0.9591], ["Pr", 0.7857, 0.9486, 0.7907], ["O", 0.5008, 0.9775, 0.9611], ["O", 0.7518, 0.0884, 0.8205], ["O", 0.3114, 0.4979, 0.6892], ["Pr", 0.1182, 0.2444, 0.7393], ["O", 0.3345, 0.659, 0.9622], ["O", 0.7419, 0.7288, 0.744], ["Pr", 0.8749, 0.4035, 0.7202], ["Pr", 0.4923, 0.3244, 0.9271], ["Pr", 0.7993, 0.771, 0.9178], ["O", 0.1564, 0.1701, 0.6893], ["Sc", 0.1184, 0.9463, 0.7978], ["O", 0.7457, 0.5268, 0.8217], ["Sc", 0.3353, 0.8148, 0.942], ["O", 0.9848, 0.4822, 0.9608], ["O", 0.1699, 0.5143, 0.8616], ["O", 0.0105, 0.0147, 0.9582], ["O", 0.0072, 0.3289, 0.694], ["O", 0.8382, 0.5732, 0.6956], ["Pr", 0.7951, 0.1247, 0.8693], ["Sc", 0.2556, 0.9658, 0.7301], ["Sc", 0.6731, 0.5217, 0.6656], ["O", 0.9074, 0.8135, 0.8022], ["O", 0.1658, 0.6572, 0.6874], ["Sc", 0.9799, 0.4827, 0.8784], ["O", 0.0267, 0.6567, 0.8558], ["Sc", 0.0033, 0.6795, 0.6659], ["O", 0.6311, 0.6678, 0.6918], ["O", 0.447, 0.0692, 0.7589], ["O", 0.9899, 0.3044, 0.9033], ["Sc", 0.3277, 0.6792, 0.886], ["O", 0.2893, 0.1486, 0.8055], ["O", 0.111, 0.5052, 0.7428], ["O", 0.6214, 0.6899, 0.8003], ["O", 0.4535, 0.4635, 0.9618], ["O", 0.0267, 0.8194, 0.9113], ["O", 0.7712, 0.0121, 0.7176], ["Sc", 0.177, 0.3553, 0.884], ["O", 0.8908, 0.582, 0.7556], ["Sc", 0.1693, 0.0045, 0.9346], ["O", 0.6525, 0.8074, 0.9571], ["Sc", 0.4706, 0.6519, 0.6681], ["O", 0.8369, 0.1593, 0.9588], ["Sc", 0.7399, 0.6176, 0.7839], ["O", 0.7842, 0.2455, 0.7588], ["O", 0.0337, 0.5219, 0.8018], ["Sc", 0.5502, 0.5185, 0.7256], ["Sc", 0.3987, 0.8745, 0.7788], ["O", 0.8369, 0.6609, 0.6412], ["O", 0.0308, 0.1184, 0.7835], ["O", 0.421, 0.3016, 0.8765], ["O", 0.7688, 0.7343, 0.8665], ["Pr", 0.5628, 0.5174, 0.8549], ["Sc", 0.9068, 0.7353, 0.8415], ["O", 0.5928, 0.5631, 0.9111], ["Sc", 0.3177, 0.3278, 0.6682], ["O", 0.8049, 0.1383, 0.6396], ["Sc", 0.4714, 0.6182, 0.9366], ["O", 0.3405, 0.6871, 0.7971], ["O", 0.1748, 0.8344, 0.9603], ["O", 0.8575, 0.6741, 0.9593], ["O", 0.4871, 0.0113, 0.6434], ["O", 0.3332, 0.1774, 0.6438], ["O", 0.8195, 0.9949, 0.9097], ["O", 0.1091, 0.9326, 0.8476], ["O", 0.6472, 0.3464, 0.6434], ["O", 0.318, 0.8051, 0.8574], ["Sc", 0.9156, 0.74, 0.7275], ["O", 0.5741, 0.4375, 0.7627], ["Sc", 0.3418, 0.8463, 0.6672], ["Sc", 0.1313, 0.4748, 0.6654], ["Sc", 0.6376, 0.0923, 0.7374], ["O", 0.8424, 0.3366, 0.8542], ["O", 0.053, 0.8513, 0.6955]]}, "definitions": "The barrier for holes is the channel's valence edge less the insulator's, and that for electrons is the insulator's conduction edge less the channel's. By our own rule, the glass's valence edge passes over one filled level for every 20 anions, which in oxides usually puts it 0.2 to 0.7 eV under the highest, and with nitrogen can put it further. Its conduction edge passes over up to as many empty levels that are spread over fewer than ten atoms.", "run_times": ["r²SCAN and HSE06 on the channel's crystal in our DFT code (4 atoms): 11 s on 16 vCPUs (Intel Xeon).", "melt, quench and vibrations of the glass with PET-MAD, 6 runs (100 atoms): 1,123 to 3,003 s each on 4 vCPUs (AMD EPYC, Intel Xeon).", "r²SCAN relaxation of the glass in our DFT code, 6 runs (100 atoms): 107 to 487 s each on 16 vCPUs (AMD EPYC, Intel Xeon).", "levels of the glass in our DFT code, once with HSE06 and twice with dielectric-dependent PBE0, 6 runs (100 atoms): 271 to 614 s each on 16 vCPUs (AMD EPYC, Intel Xeon).", "melt and quench of the insulator on the channel with PET-MAD, 10 runs (287 atoms): 831 to 2,066 s each on 16 vCPUs (AMD EPYC).", "r²SCAN relaxation of the stack in our DFT code, 10 runs (377 atoms): 395 to 1,135 s each on 16 vCPUs (AMD EPYC, Intel Xeon)."]}